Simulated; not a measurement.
{"formula": "Rb4AgNp3O12", "space_group": "Im-3m", "property": "refractive index and optical absorption", "method": {"name": "r²SCAN by independent particles, moved to HSE06's gap, without excitons, local fields, phonons or spin–orbit coupling", "program": "dft", "known_error": "We have no test on magnets, and in our tests on 54 other crystals with direct gaps over 1.2 eV, it missed the refractive index measured below the gap by 3% on average."}, "notes": ["Spin–orbit coupling, which is left out, splits a partly filled f shell, and may change the gap and this spectrum markedly.", "The onsets share the error of HSE06's gap. We have no test on such magnets, and in our tests on four magnetic dioxides of actinides HSE06 missed the measured gap by 0.3 eV on average.", "The remaining notes are on the crystal's structure and ground state.", "A partly filled 5f shell has several states in r²SCAN, and a calculation can end in one that is up to 0.1 eV per atom above the lowest, with another gap and another ranking of the magnetic orders.", "The ground state's moments on neptunium are the spins alone, without the orbital moments that spin–orbit coupling brings. The real moments on neptunium, and their order, may be quite different, or they may vanish.", "r²SCAN puts the filled 5f levels of neptunium too high and the empty ones too low, so the real gap may be much wider than r²SCAN's, as it was by 1.5 to 2 eV in our tests of three dioxides.", "With spin–orbit coupling a gap in r²SCAN is usually too narrow, so it needn't be nearer the real one than the gap without.", "r²SCAN can choose the wrong magnetic order, or give one to a crystal that really has none."], "caution": "Some of these results are doubtful; see the notes after them.", "structure": {"cell": {"a": 8.665}, "sites": [["Rb", "8c", 0.25, 0.25, 0.25], ["Ag", "2a", 0, 0, 0], ["Np", "6b", 0, 0.5, 0.5], ["O", "12d", 0.25, 0, 0.5], ["O", "12e", 0.2841, 0, 0]], "relaxed_in": "r²SCAN", "starting_structure": "a calculated one from the Alexandria database"}, "values": {"refractive_index_at_long_wavelengths": 2.07, "electronic_permittivity": 4.3, "refractive_index_at_589_nm": 2.15, "abbe_number": null, "onset_of_direct_absorption_at_1_per_μm_eV": 3.27, "onset_above_band_gap_eV": 0.76, "onset_of_direct_absorption_at_10_per_μm_eV": 3.95, "direct_absorption_at_589_nm_per_μm": 0, "efficiency_of_an_ideal_solar_cell_0.5_μm_thick_by_direct_absorption_percent": 1.9}, "ground_state": {"method": "r²SCAN", "program": "dft", "energy_above_hull_meV_per_atom": 0, "magnetic_order": "antiferromagnetic"}, "notes_on_the_results": {"notes": ["Every transition is moved up by 1.92 eV, which makes the least direct gap 2.53 eV, as in HSE06. The band gap in HSE06 is 2.51 eV, and without phonons nothing is absorbed between the two. The calculated cell is nearly 4 copies of a smaller one, whose bands it folds together, so the least direct gap here may be an indirect gap of that smaller cell.", "The transition across r²SCAN's least direct gap, at H in this cell's folded zone, is forbidden or nearly so: its Kane energy 2|p|²/m is under 0.01 eV. No transition at that point up to 3.0 eV higher has a mean Kane energy of 1 eV.", "Direct absorption that is under 1 per μm, but can still matter in a thick piece, begins at the least direct gap of 2.53 eV.", "The polarisations' onsets lie close together: their spread, from where one reaches 1 per μm to where all do, is 0.02 eV.", "Up to 10 eV, the mean ε₂, smoothed by 0.1 eV, has peaks of 3.2 at 4.4 eV, 4.8 at 7.4 eV and 3.5 at 8.2 eV.", "The mean index rises by 0.0636 from 656 to 486 nm, for an Abbe number of 18.1, which doesn't count, since the crystal absorbs at or near those wavelengths.", "Sunlight (AM1.5G) offers 6.1 mA/cm² above the band gap of 2.51 eV, of which a film 500 nm thick on a mirror, with no reflection at its front, absorbs 1.0. With only the radiative loss of a perfect absorber with that gap, a film's efficiency would be 1.9%. That is as uncertain as the absorption near the edge.", "The shift exceeds the gap that it corrects, so the strength of the absorption near the edge is uncertain. Where that absorption is strong, the index is uncertain too, even at long wavelengths. In a magnet one shift for all transitions is crude, and those within an ion's own shell, which colour many such crystals, are missing. Its magnetic order, with its orbitals, has less symmetry than the given structure, and so adds to any difference between polarisations. Domains, or warmth, would average that part out. With Np, spin–orbit coupling could lower the edge by anything from almost nothing to about 1.2 eV, and no value from this spectrum is corrected for that. If p, d or f levels of Np form a band edge, spin–orbit coupling mixes them, which can brighten a weak or forbidden transition, though not one that parity forbids. r²SCAN misplaces the f levels of Np, so the transitions from or to them are unreliable.", "The order of its spins splits polarisations that the given structure makes alike, so the spread of the onsets is unsure, and the birefringence may owe something to that order.", "The remaining notes are on the crystal's structure and ground state.", "A distortion to a lower symmetry shifts atoms by up to 0.06 Å, which is averaged out in the structure that is given."]}, "run_times": {"this_property": ["HSE06 single point with band energies, 2 runs (20 atoms, 3×3×3 k-mesh, bands at 5 k-points, spin-polarised): 4.7 to 5.3 min each on 16 vCPUs (Intel Xeon).", "PBEsol+U single point, 2 runs (20 atoms, 2×2×2 k-mesh, spin-polarised): 28 to 31 s each on 4 vCPUs (Intel Xeon).", "PBEsol+U search for the lowest filling of the orbitals (20 atoms, 2×2×2 k-mesh, spin-polarised, light settings): 2.7 min on 4 vCPUs (Intel Xeon).", "r²SCAN single point with independent-particle optics, 2 runs (20 atoms, 108 k-points, spin-polarised): 54 s (1 k-point for the optics, 63 empty bands) and 16 min (103 empty bands, k·p interpolation between the k-points) on 16 vCPUs (Intel Xeon).", "Together these used 7.4 vCPU-hours."]}}